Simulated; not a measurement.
{"formula": "Sc2RuSn", "space_group": "P4/mmm", "property": "electric field gradients and quadrupole couplings", "method": {"name": "r²SCAN", "program": "dft", "known_error": "In our tests on 74 crystals, 83 quadrupole couplings of various elements lay typically 10% from the measured ones, and within 25% four times in five, though small ones can be far off."}, "notes": ["The gradients are for atoms at rest. Vzz is the tensor's principal value of largest size. A coupling is the size of eQVzz/h, for the isotope's tabulated quadrupole moment Q (Stone, IAEA, INDC(NDS)-0833, 2021).", "Spin–orbit coupling is left out, which can move the gradients at and beside Sn. In our tests it moved some heavy elements' by next to nothing, and Bi's in Bi₂Se₃ by over half."], "caution": "Some of these results are doubtful; see the notes after them.", "values": {"sites": {"Sc": {"Vzz_1e21_V_per_m2": 0.64, "asymmetry": 0.0, "Vzz_axis": "along c (towards a neighbouring Sc)", "isotope": "45Sc", "quadrupole_coupling_size_MHz": 3.42, "highest_NQR_line_MHz": 0.733}, "Ru": {"Vzz_1e21_V_per_m2": 11.3, "asymmetry": 0.0, "isotope": "101Ru", "quadrupole_coupling_size_MHz": 125, "highest_NQR_line_MHz": 37.5}, "Sn": {"Vzz_1e21_V_per_m2": -13.0, "asymmetry": 0.0}}}, "structure": {"cell": {"a": 3.227, "c": 7.58}, "sites": [["Sc", "2g", 0, 0, 0.2034], ["Ru", "1c", 0.5, 0.5, 0], ["Sn", "1d", 0.5, 0.5, 0.5]], "relaxed_in": "r²SCAN", "starting_structure": "a calculated one from the Alexandria database"}, "ground_state": {"method": "r²SCAN", "program": "dft", "energy_above_hull_meV_per_atom": 34, "magnetic_order": "none"}, "notes_on_the_results": {"notes": ["At Ru and Sn, a coarser mesh of k-points may change the gradient by up to a quarter, or by 0.04 × 10²¹ V/m² where it is small."]}, "run_times": {"this_property": ["r²SCAN single point with electric field gradients (4 atoms, 12,500 k-points): 15 s on 16 vCPUs (AMD EPYC).", "r²SCAN single point with electric field gradients (4 atoms, 5,054 k-points): 21 s on 4 vCPUs (AMD EPYC).", "Together these used 5.4 vCPU-minutes."]}}